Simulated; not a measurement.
{"formula": "Ti3Nb3Ir2", "space_group": "R32", "property": "electric field gradients and quadrupole couplings", "method": {"name": "r²SCAN", "program": "dft", "known_error": "These runs use's own PAW data, which differ from the ground state's."}, "notes": ["The gradients are for atoms at rest. Vzz is the tensor's principal value of largest size. A coupling is the size of eQVzz/h, for the isotope's tabulated quadrupole moment Q (Stone, IAEA, INDC(NDS)-0833, 2021).", "Spin–orbit coupling is left out, which can move the gradients at and beside Ir. In our tests it moved some heavy elements' by next to nothing, and Bi's in Bi₂Se₃ by over half."], "caution": "Some of these results are doubtful; see the notes after them.", "values": {"sites": {"Ti": {"Vzz_1e21_V_per_m2": 2.67, "asymmetry": 0.03, "isotope": "49Ti", "quadrupole_coupling_size_MHz": 15.9, "highest_NQR_line_MHz": 3.42}, "Nb": {"Vzz_1e21_V_per_m2": 15.6, "asymmetry": 0.0, "isotope": "93Nb", "quadrupole_coupling_size_MHz": 121, "highest_NQR_line_MHz": 20.1}, "Ir": {"Vzz_1e21_V_per_m2": -1.15, "asymmetry": 0.0, "Vzz_axis": "along c", "isotope": "191Ir", "quadrupole_coupling_size_MHz": 22.7, "highest_NQR_line_MHz": 11.3}}}, "structure": {"cell": {"a": 7.159, "c": 8.787}, "sites": [["Ti", "9d", 0.2464, 0, 0], ["Nb", "9e", 0.7459, 0, 0.5], ["Ir", "6c", 0, 0, 0.252]], "relaxed_in": "r²SCAN", "starting_structure": "a calculated one from the Open Quantum Materials Database"}, "ground_state": {"method": "r²SCAN", "program": "dft", "energy_above_hull_meV_per_atom": 0, "magnetic_order": "none"}, "notes_on_the_results": {"notes": ["By Löwdin's projections in the DFT code, Ir's d orbitals hold 7.87 electrons, and dxy + dx²−y² − (dxz + dyz)/2 − dz² is −0.01, with z along the axis of Vzz. These counts move charge from anions to cations, so they compare only between sites with like neighbours, and to about 0.03 electron. A positive imbalance makes Vzz more positive, but uneven p orbitals, which aren't counted, often outweigh it.", "The gradient at Ir is less sure than the known error says.", "At Ti and Nb, a coarser mesh of k-points may change the gradient by up to a quarter, or by 0.04 × 10²¹ V/m² where it is small."]}, "run_times": {"this_property": ["r²SCAN single point with electric field gradients (8 atoms, 3,456 k-points): 58 s on 4 vCPUs (Intel Xeon).", "r²SCAN single point with electric field gradients on a coarser k-mesh as a check (8 atoms, 1,458 k-points): 76 s on 4 vCPUs (Intel Xeon).", "r²SCAN single point (8 atoms, 686 k-points): 34 s on 4 vCPUs (AMD EPYC).", "Together these used 11 vCPU-minutes."]}}